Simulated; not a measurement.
{"formula": "NbZn2Ga", "space_group": "P4/mmm", "property": "plasma frequency and Fermi velocity", "method": {"name": "r²SCAN", "program": "The DFT code and BoltzTraP2 26.3.1", "known_error": "In our tests on 28 metals, its plasma frequencies missed the measured ones by 13% in the median and were mostly too high, most of all in the magnets Fe and FeSn, at 1.7 and 2.6 times the measured."}, "notes": ["BoltzTraP2 interpolated the bands from 765 irreducible k-points. The sums over the Fermi surface are at 300 K, without spin–orbit coupling. The plasma frequency is Drude's, unscreened. All electrons are taken to have one mean free path λ, which isn't calculated. Correlations that make electrons heavier are left out."], "values": {"plasma_frequency_eV": 4.98, "rms_fermi_velocity_1e5_m_per_s": 8.42, "resistivity_times_mean_free_path_1e-16_ohm_m2": 17.7, "lowest_plasma_frequency_eV": 4.84, "highest_plasma_frequency_eV": 5.06, "resistivity_times_mean_free_path_along_best_axis_1e-16_ohm_m2": 17.3, "resistivity_times_mean_free_path_along_worst_axis_1e-16_ohm_m2": 18.3}, "structure": {"cell": {"a": 3.875, "c": 3.988}, "sites": [["Nb", "1a", 0, 0, 0], ["Zn", "2e", 0, 0.5, 0.5], ["Ga", "1c", 0.5, 0.5, 0]], "relaxed_in": "r²SCAN", "starting_structure": "a calculated one from the Open Quantum Materials Database"}, "ground_state": {"method": "r²SCAN", "program": "dft", "energy_above_hull_meV_per_atom": 0, "magnetic_order": "none"}, "notes_on_the_results": {"notes": ["The plasma frequency is 5.06 eV in the ab plane and 4.84 along c, with a root mean square of 4.98. On their own k-mesh, these sums have 0.20 states per eV and atom at the Fermi level.", "The resistivity times λ is 17.3 × 10⁻¹⁶ Ω m² in the ab plane and 18.3 along c, with a harmonic mean of 17.7."]}, "run_times": {"this_property": ["r²SCAN single point with band energies, 5 runs (4 atoms, 686 k-points): from 6 s to 12 s (both of those: bands at 320 k-points) on 4 vCPUs (AMD EPYC), summing to 48 s.", "BoltzTraP2, band interpolation and Boltzmann transport, 3 runs (4 atoms, 2 bands): from 6 s (308 irreducible k-points) to 12 s (765 irreducible k-points) on 4 vCPUs (AMD EPYC), summing to 25 s.", "Together these used 4.9 vCPU-minutes."]}}